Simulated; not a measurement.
{"formula": "C7H11N3O4", "space_group": "P2_1", "property": "Bader charges", "method": {"name": "r²SCAN+rVV10, with Bader's analysis of the density", "program": "our DFT code", "known_error": "In our tests on over 100 crystals, our DFT code's and VASP's mean charges of an element differed by 0.01 e in the median, and by about 0.3 e at most, in perchlorates, where our DFT code's match a calculation with all the electrons."}, "notes": ["Sites are numbered by element in the order of the structure's list, and are given only where an element's atoms differ by 0.05 e or more.", "A Bader charge is not an oxidation state: in a salt it's usually smaller, and in an alloy it also counts how the atoms share the space.", "Our own script averages the atoms' charges, and gives any maximum of the density on a bond between two like atoms of a non-metal or metalloid to those atoms.", "The remaining notes are on the crystal's structure and ground state.", "In a crystal of molecules, the gap in r²SCAN+rVV10 was typically 35 to 45% narrower than by G₀W₀ in our tests."], "values": {"mean_charges_e": {"C": 0.56, "H": 0.11, "O": -1.16, "N": -0.16}, "charges_of_unlike_sites_e": {"C1": -0.01, "C2": 0.34, "C3": 0.48, "C4": 0.45, "C5": 0.58, "C6": 1.65, "C7": 0.42, "H1": 0.09, "H2": 0.05, "H3": 0.05, "H4": 0.09, "H5": 0.02, "H6": 0.03, "H7": 0.07, "H8": 0.63, "H9": 0.05, "H10": 0.06, "H11": 0.07, "O1": -1.05, "O2": -1.16, "O3": -1.2, "O4": -1.23, "N1": 0.06, "N2": -0.18, "N3": -0.35}, "mean_basin_volumes_Å3": {"C": 7.2, "H": 6.0, "O": 15.2, "N": 15.1}}, "structure": {"cell": {"a": 4.472, "b": 9.732, "c": 10.308, "beta": 91.51}, "sites": [["C", "2a", 0.0619, 0, 0.2742], ["C", "2a", 0.0184, 0.6398, 0.7806], ["C", "2a", 0.1249, 0.6633, 0.0958], ["C", "2a", 0.2138, 0.6288, 0.902], ["C", "2a", 0.2474, 0.7574, 0.9879], ["C", "2a", 0.354, 0.6163, 0.1958], ["C", "2a", 0.4206, 0.172, 0.6015], ["H", "2a", 0.074, 0.2022, 0.8575], ["H", "2a", 0.1777, 0.9406, 0.2012], ["H", "2a", 0.184, 0.1971, 0.1957], ["H", "2a", 0.0861, 0.8373, 0.9614], ["H", "2a", 0.2095, 0.0092, 0.3597], ["H", "2a", 0.1393, 0.4443, 0.6988], ["H", "2a", 0.1939, 0.1673, 0.6373], ["H", "2a", 0.4476, 0.3924, 0.045], ["H", "2a", 0.4269, 0.5782, 0.8824], ["H", "2a", 0.4423, 0.2547, 0.5317], ["H", "2a", 0.4805, 0.074, 0.5586], ["O", "2a", 0.0569, 0.5569, 1.0036], ["O", "2a", 0.3694, 0.7043, 0.2944], ["O", "2a", 0.4681, 0.3123, 0.9888], ["O", "2a", 0.4949, 0.013, 0.8122], ["N", "2a", 0.0393, 0.4173, 0.4046], ["N", "2a", 0.0637, 0.8221, 0.6421], ["N", "2a", 0.193, 0.7209, 0.6855]], "relaxed_in": "r²SCAN+rVV10", "starting_structure": "a measured one from the Crystallography Open Database"}, "ground_state": {"method": "r²SCAN+rVV10", "program": "our DFT code", "energy_above_hull_meV_per_atom": 355, "magnetic_order": "none"}, "notes_on_the_results": {"notes": ["The remaining notes are on the crystal's structure and ground state.", "Its volume ends 8% smaller than in the measured structure from which it began. The calculation leaves out thermal and zero-point expansion."]}, "run_times": {"this_property": ["Our DFT code, r²SCAN+rVV10 single point with Bader charges (50 atoms, 84 k-points): 37 s on 16 vCPUs (AMD EPYC)."]}}